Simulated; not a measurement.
{"formula": "Na3AgO2", "space_group": "Ibam", "property": "Seebeck coefficient against doping and temperature", "of": {"carriers": "electrons"}, "method": {"name": "Boltzmann equation at a constant relaxation time, on HSE06's bands with spin–orbit coupling, as our own script fitted them to its levels and r²SCAN's", "program": "The DFT code and BoltzTraP2 26.3.1", "known_error": "In our only tests with gaps over 1 eV in r²SCAN, on three oxides and TiCoSb, whose gaps reach 2.2 eV, it fell short of all 14 measured coefficients, typically by a third."}, "notes": ["BoltzTraP2 interpolated the bands from 243 k-points that symmetry leaves distinct, and misses further points near the edges by about 1 meV.", "Each mass is that of one parabolic band with as many electrons and the same conductivity or Seebeck coefficient.", "The values without an axis are for grains of all orientations side by side.", "While one sign of carrier conducts, the coefficient depends on how the relaxation time changes with energy, and not on its length. The second set of values has scattering in proportion to the density of states, which in doped crystals missed measurements by more, nearly always falling short, and sometimes had the wrong sign.", "The highest power factor is sought among the dopings of 10¹⁷ to 10²¹ per cm³ that give the coefficient the carriers' own sign, and leave the Fermi level within 0.5 eV of the gap.", "Doping only moves the Fermi level in the static crystal's bands, which is crude at 10²¹ per cm³. Phonon drag and polarons are left out, and whether the crystal can be so doped or so heated isn't calculated.", "The remaining notes are on the crystal's structure and ground state.", "r²SCAN puts Cu's and Ag's filled d levels too high, so such a compound's gap is typically 0.8 to 1.5 eV too narrow, and can close."], "caution": "Some of these results are doubtful; see the notes after them.", "values": {"net_doping_per_cm3": [1e+18, 1e+19, 1e+20, 1e+21], "seebeck_coefficient_microvolt_per_K": {"300 K": [-441, -247, -88, null], "600 K": [-530, -334, -152, null], "900 K": [-583, -386, -197, null]}, "seebeck_coefficient_with_scattering_by_density_of_states_microvolt_per_K": {"300 K": [-393, -204, -61, null], "600 K": [-483, -288, -114, null], "900 K": [-536, -339, -154, null]}, "seebeck_coefficient_by_axis_microvolt_per_K": {"a": {"300 K": [-441, -247, -87, null], "600 K": [-530, -333, -151, null], "900 K": [-582, -385, -196, null]}, "b": {"300 K": [-442, -248, -89, null], "600 K": [-532, -336, -154, null], "900 K": [-586, -389, -200, null]}, "c": {"300 K": [-440, -246, -87, null], "600 K": [-528, -332, -150, null], "900 K": [-581, -383, -194, null]}}, "conductivity_over_relaxation_time_1e18_per_ohm_m_s": {"300 K": [0.042, 0.42, 4.2, null], "600 K": [0.042, 0.42, 4.1, null], "900 K": [0.041, 0.41, 4.1, null]}, "conductivity_over_relaxation_time_by_axis_1e18_per_ohm_m_s": {"a": {"300 K": [0.048, 0.48, 4.7, null], "600 K": [0.047, 0.47, 4.6, null], "900 K": [0.046, 0.46, 4.6, null]}, "b": {"300 K": [0.04, 0.4, 4.0, null], "600 K": [0.04, 0.4, 4.0, null], "900 K": [0.04, 0.4, 4.0, null]}, "c": {"300 K": [0.039, 0.39, 3.8, null], "600 K": [0.038, 0.38, 3.7, null], "900 K": [0.037, 0.37, 3.6, null]}}, "fermi_level_above_the_conduction_band_bottom_eV": {"300 K": [-0.07, 0.0, 0.11, null], "600 K": [-0.19, -0.07, 0.09, null], "900 K": [-0.33, -0.15, 0.06, null]}, "conductivity_mass_in_electron_masses": {"300 K": [0.67, 0.67, 0.68, null], "600 K": [0.68, 0.68, 0.69, null], "900 K": [0.69, 0.69, 0.7, null]}, "seebeck_mass_in_electron_masses": {"300 K": [0.66, 0.66, 0.66, null], "600 K": [0.66, 0.66, 0.67, null], "900 K": [0.67, 0.67, 0.67, null]}, "highest_power_factor_over_relaxation_time_1e10_W_per_m_K2_s": {"300 K": 3.4, "600 K": 9.6, "900 K": 17}, "doping_at_that_power_factor_per_cm3": {"300 K": 5e+19, "600 K": 1e+20, "900 K": 2e+20}, "seebeck_coefficient_at_that_power_factor_microvolt_per_K": {"300 K": -130, "600 K": -131, "900 K": -134}, "gap_of_these_bands_eV": 2.27}, "structure": {"cell": {"a": 5.432, "b": 10.843, "c": 5.882}, "sites": [["Na", "4a", 0, 0, 0.25], ["Na", "8g", 0, 0.2604, 0.25], ["Ag", "4d", 0.5, 0, 0], ["O", "8j", 0.2258, 0.1353, 0]], "relaxed_in": "r²SCAN", "starting_structure": "a measured one from the Crystallography Open Database"}, "ground_state": {"method": "r²SCAN", "program": "dft", "energy_above_hull_meV_per_atom": 0, "magnetic_order": "none"}, "notes_on_the_results": {"notes": ["The bands are r²SCAN's, corrected by a fit to HSE06's own levels at 38 k-points. Near the edges the fit misses a point that is left out of it by about 2 meV, on average.", "The bands have a gap of 2.27 eV, against a gap of 1.52 eV in r²SCAN with spin–orbit coupling.", "Within 0.3 eV of their bottom, the conduction bands have minima at Γ (one valley).", "A null Seebeck coefficient at one doping is where the Fermi level would lie over 0.5 eV beyond the gap, which wasn't calculated.", "The remaining notes are on the crystal's structure and ground state.", "Learned potentials relaxed some other structures of this formula and put them higher, and DFT didn't calculate them, so one may still be lower."]}, "run_times": {"this_property": ["r²SCAN+SOC single point with band energies, 6 runs (12 atoms, 72 k-points): from 8 s (bands at 8 k-points) to 15 s (bands at 70 k-points) on 16 vCPUs (AMD EPYC), summing to 70 s.", "Gaussian-process model of a hybrid's correction to the bands, 3 runs: 1 s each on 4 vCPUs (Intel Xeon), summing to 3 s.", "HSE06+SOC single point with band energies, 2 runs (12 atoms, 3×3×3 k-mesh, light settings): 56 s (bands at 18 k-points) and 60 s (bands at 12 k-points) on 16 vCPUs (AMD EPYC).", "BoltzTraP2, band interpolation and Boltzmann transport (12 atoms, 4 bands, 243 irreducible k-points): 3 s on 4 vCPUs (Intel Xeon).", "BoltzTraP2, band interpolation and search for valleys (12 atoms, 4 bands, 243 irreducible k-points): 2 s on 4 vCPUs (Intel Xeon).", "Together these used 50 vCPU-minutes."]}}